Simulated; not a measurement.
{"property": "capture of carriers at a defect's level", "host": "Hf₀.₅Zr₀.₅O₂ in hafnia's polar orthorhombic form, with Hf and Zr in alternate (001) planes", "formula": "HfZrO4", "space_group": "Pc", "defect": "Al on a site of Hf next to F on a site of O", "symbol": "Al_Hf–F_O", "level": "(+1/0)", "lies_on": "site 2 of O's 4 kinds (2 Hf and 1 Zr at a mean 2.11 Å in the crystal)", "method": "Every value is calculated by DFT, and not measured, in our plane-wave PAW DFT code. Each is under its method's name: the screened hybrid HSE06; DD-r²SCAN, which is r²SCAN with a share of 1/ε∞ = 0.205 of unscreened exact exchange; the middle-range hybrid HISS; or plain r²SCAN, whose gap is too narrow. The cell has 144 sites, on r²SCAN's lattice, with one mean-value k-point and smooth cutoffs centred on 510 eV (HSE06 and HISS) and 570 eV (DD-r²SCAN and r²SCAN). Each charge's start came from a search of many sites, shapes and spins in r²SCAN and HSE06, on an earlier build. HSE06 relaxed those starts. To find two states that a downhill path joins, one charge's structure is then given the other charge and relaxed. Each method relaxed both states at those spins, and followed each along the line through the minima, with closed shells kept unpolarised. Lower electronic states were searched for at both minima's structures, and not at the other points. The points take a looser SCF tolerance than the default, which moved a test's energy by under 0.2 meV. Where the carrier leaves its orbital on the defect, the difference of the two curves is extended as a straight line. Levels have Kumagai and Oba's correction (Phys. Rev. B 89, 195205), and count from that method's own band edges. The ions beyond the cell are added, as a second vibration that a point charge displaces, to the relaxation energies, Huang–Rhys factors, light, barriers and cross-sections. Cross-sections follow Alkauskas, Yan and Van de Walle (Phys. Rev. B 90, 075202), on each method's anharmonic curves. All take HSE06's electron–phonon coupling with the bands within 26 meV of the edge, uncorrected for the cell's charge, and a point charge's Sommerfeld factor at HSE06's harmonic mean mass. That analysis is by our own code. There is no spin–orbit coupling, dispersion term, vibrational entropy or narrowing of the gap by vibrations.", "lab_check": {"result": "This kind missed most of the marks that were set before it was compared with measurements. Only its levels passed. The figures are HSE06's, mostly for Si, Ge and GaN, and no gate oxide or silicon nitride was checked.", "levels": "Passed in HSE06 and DD-r²SCAN, and missed in the other two. 55 of 57 were found, and missed by 0.13 eV on average (10% of the gap), and by up to 0.67. DD-r²SCAN's missed by 0.13, HISS's by 0.18 and r²SCAN's by 0.28. Differences within a host missed by 0.14 eV, which is 90% of their mean size, though those over 0.2 eV had the right sign in 93% of pairs. The only three in oxides (Ga₂O₃ and ZnO) were all about 0.4 eV too shallow (34 to 71% of their depth). HSE06's gaps of GaN and AlN are 8% too narrow, and the other hybrids' 5 to 16% too wide. Oxides' gaps may be further off.", "relaxation_energies": "Missed. 20 were too large by 0.17 eV on average (53% of the measured mean), as an offset and not a factor, and the other hybrids' were larger still. In GaN about 0.07 eV of that comes from how the measured ones are defined. Changes within a host were good to 28%, and those over 0.1 eV had the right sign in 96% of pairs. Ten phonon energies were 37% too low, largely as they leave out the ions beyond the cell.", "light": "Missed. All 16 energies were too low, by 0.45 eV on average (17%; DD-r²SCAN's missed by 12% and HISS's by 11%) and by up to 1.3 in ZnO, though changes over 0.2 eV within a host all had the right sign. Ten widths in GaN were within 11% on average, but their order was unreliable.", "cross_sections": "Missed badly. 30 of 44 got a value. The 16 that release under three times their relaxation energy were off by a median factor of 10, and by up to 10⁵. The other 14 were off by a median factor of about 6,000, and by up to 10¹⁰ or more, nearly all too low, as were all 7 at attractive centres.", "barriers": "Missed. The cross-sections' own had a value for only 11, which missed by 0.02 eV on average, or as much as their size. Of the 16 classical barriers on the curves, 8 were under 0.1 eV, and the rest were 0.12 to 2.3 eV. So a high barrier or a small cross-section here doesn't show that the real capture is slow."}, "known_error": "A random sample, of 69 levels of 25 defects, was repeated in HSE06 in a cell about twice as large, at one k-point. In gaps over 2 eV the levels moved by 0.3% of the gap on average, the relaxation energies by 1.5% of their mean and the barriers by 5% of theirs. In narrower gaps those were 1.3%, 7% and 27%, the last mostly in a few cases. Cross-sections typically moved under twofold, but at worst by over 10⁵ (in Ge). By the later, fuller set of those repeats, about one in nine distances between the minima, and one in seven Huang–Rhys factors, moved by 10% or more. Searching 26 crossings in all coordinates changed their barriers by about 20% of their mean, and lowered 5 by over 0.1 eV. In a small cell, VASP's HSE06 repeated 172 sums of the two relaxation energies to 0.3% of their mean in the wider gaps, and to 0.5% in the narrower. In one more it ended in another electronic state, and was 55% higher. A barrier that rests on an extended curve is rough. Searching 61 defects again, with three times the random moves, found a lower state at 7 of their 183 stable charges (4%).", "definitions": "Q is the mass-weighted distance along the straight line from the higher charge's minimum (x = 0) to the lower's (x = 1). A charge's relaxation energy is its energy at the other's structure above its own minimum. Its phonon energy is from the cell's curvature along Q about that minimum, and its Huang–Rhys factor counts the phonons in its relaxation. A barrier on the curves is the least classical energy at which the two states meet, with the carrier at its band's edge. Tunnelling or a crossing off the line can make a real activation energy far lower, and a repulsive centre's field adds to it. Marcus's is (released − λ)²/4λ, for the mean relaxation energy λ, where the two are within twofold. A capture is inverted if it releases more than the final charge's relaxation energy. Light's energies are vertical ones, between the level and that band's edge. They're given where they lie in the gap and both charges keep the carrier on the defect, and don't show that it glows. A width is at half height, for a Gaussian. It takes one vibration along the line for all those in the cell, and so is narrower than they would give wherever soft and stiff ones both take part. A cross-section is for direct capture by many phonons alone, into one final structure, and is the coefficient over √(3kT/m), with the density-of-states mass. It leaves out capture through excited or hydrogen-like states, other vibrations, Auger capture and light, so a real one can be far larger. The carrier is taken to be in its band, though many oxides trap holes by themselves. A host's atom between the sites, with an empty site beside it, has sometimes just swung aside by about 1 Å, with its bonds whole. A small v is a vacancy.", "notes_with_values_in_HSE06_unless_they_name_another_method": ["In this host HSE06 traps a hole with no defect, about 0.35 eV from its band's edge. So a defect binds one only by as much as its level is deeper than that.", "Some of these results are doubtful; see the notes after them."], "band_gap_eV": {"HSE06": 5.62, "DD-r²SCAN": 6.33, "HISS": 6.49, "r²SCAN": 4.47}, "level_above_valence_band_eV": {"HSE06": 0.49, "DD-r²SCAN": 0.89, "HISS": 0.99, "r²SCAN": -0.09}, "distance_between_the_minima_u½Å": {"HSE06": 3.15, "DD-r²SCAN": 3.29, "HISS": 3.42, "r²SCAN": 2.27}, "longest_move_of_an_atom_Å": {"HSE06": 0.15, "DD-r²SCAN": 0.16, "HISS": 0.17, "r²SCAN": 0.1}, "part_of_each_relaxation_energy_from_ions_beyond_the_cell_eV": 0.29, "states": [{"charge": 1, "net_spin_μB": 1, "structure_in_HSE06": "One Al lies 0.36 Å from a 7-fold site of Hf, with 5 O at 1.89 to 2.00 Å and 1 F at 1.99 Å. One F lies 0.33 Å from a 3-fold site of O, with 1 Al at 1.99 Å, 1 Hf at 2.42 Å, 1 Zr at 2.45 Å and 9 O at 2.54 to 2.99 Å. Those two atoms are 1.99 Å apart. Only an atom's twelve nearest neighbours are counted, and others may be as near as the last.", "relaxation_is_a_rough_one_from_an_extended_curve_in": "HSE06, DD-r²SCAN, HISS and r²SCAN", "relaxation_energy_eV": {"HSE06": 1.08, "DD-r²SCAN": 1.2, "HISS": 1.33, "r²SCAN": 0.67}, "phonon_energy_meV": {"HSE06": 26, "DD-r²SCAN": 27, "HISS": 28, "r²SCAN": 21}, "Huang_Rhys_factor": {"HSE06": 34.0, "DD-r²SCAN": 38.0, "HISS": 41.0, "r²SCAN": 22.0}}, {"charge": 0, "net_spin_μB": 0, "structure_in_HSE06": "One Al lies 0.37 Å from a 7-fold site of Hf, with 5 O at 1.89 to 1.99 Å and 1 F at 1.99 Å. One F lies 0.31 Å from a 3-fold site of O, with 1 Al at 1.99 Å, 1 Hf at 2.41 Å, 1 Zr at 2.44 Å and 9 O at 2.53 to 2.99 Å. Those two atoms are 1.99 Å apart. Only an atom's twelve nearest neighbours are counted, and others may be as near as the last.", "relaxation_energy_eV": {"HSE06": 1.25, "DD-r²SCAN": 1.32, "HISS": 1.43, "r²SCAN": 0.83}, "phonon_energy_meV": {"HSE06": 29, "DD-r²SCAN": 29, "HISS": 30, "r²SCAN": 30}, "Huang_Rhys_factor": {"HSE06": 36.0, "DD-r²SCAN": 39.0, "HISS": 42.0, "r²SCAN": 21.0}}], "electron_capture": {"reaction": "Al_Hf–F_O(+1) + e⁻ → Al_Hf–F_O(0)", "centre": "attractive", "energy_released_eV": {"HSE06": 5.13, "DD-r²SCAN": 5.44, "HISS": 5.5, "r²SCAN": 4.56}, "barrier_on_the_curves_eV": {"HSE06": "over 2.5", "DD-r²SCAN": "over 2.5", "HISS": "over 2.5", "r²SCAN": "over 2.5"}, "Marcus's_barrier_eV": {"HSE06": "over 2.5", "DD-r²SCAN": "over 2.5", "HISS": "over 2.5", "r²SCAN": "over 2.5"}, "emitted_light_eV": {"HSE06": 3.88, "DD-r²SCAN": 4.11, "HISS": 4.08, "r²SCAN": 3.72}, "its_width_at_0_K_eV": {"HSE06": 0.54, "DD-r²SCAN": 0.54, "HISS": 0.55, "r²SCAN": 0.51}, "doubts_on_the_cross_section": "In HSE06 the capture releases over three times its relaxation energy, where one vibration gives far too little, and other routes usually take over. An attractive centre often captures much faster through its hydrogen-like states.", "direct_multiphonon_cross_section_at_300_K_cm²": {"HSE06": "under 1e-24", "DD-r²SCAN": "under 1e-24", "HISS": "under 1e-24", "r²SCAN": "under 1e-24"}, "in_HSE06": {"coupling_eV_per_u½Å": 0.0081, "coupling_taken_at": "Al_Hf–F_O(+1)", "Sommerfeld_factor_at_300_K": 9.2}}, "hole_capture": {"reaction": "Al_Hf–F_O(0) + h⁺ → Al_Hf–F_O(+1)", "centre": "neutral", "energy_released_eV": {"HSE06": 0.49, "DD-r²SCAN": 0.89, "HISS": 0.99, "r²SCAN": -0.09}, "barrier_rests_on_an_extended_curve_in": "HSE06, DD-r²SCAN, HISS and r²SCAN", "barrier_on_the_curves_eV": {"HSE06": 0.09, "DD-r²SCAN": 0.02, "HISS": 0.02}, "Marcus's_barrier_eV": {"HSE06": 0.1, "DD-r²SCAN": 0.03, "HISS": 0.03, "r²SCAN": 0.24}, "absorbed_light_that_frees_the_carrier_eV": {"HSE06": 1.74, "DD-r²SCAN": 2.22, "HISS": 2.42, "r²SCAN": 0.75}, "direct_multiphonon_cross_section_at_300_K_cm²": {"HSE06": 1.3e-15, "DD-r²SCAN": 1.5e-14, "HISS": 1.4e-14, "r²SCAN": 2.3e-18}, "its_range_among_the_hybrids_in_decades": 1.1, "in_HSE06": {"coupling_eV_per_u½Å": 0.032, "coupling_taken_at": "Al_Hf–F_O(+1)", "Sommerfeld_factor_at_300_K": 1.0, "coefficient_at_300_K_cm³_per_s": 9.4e-09, "cross_section_cm²": {"150 K": 5.9e-16, "450 K": 1.9e-15}, "its_activation_energy_near_300_K_eV": 0.03}}, "agreement_between_methods": {"the_level_lies": {"in the gap's lower half": "HSE06, DD-r²SCAN and HISS", "outside the gap": "r²SCAN"}, "the_lower_barrier_on_the_curves_is": {"the hole's": "HSE06, DD-r²SCAN, HISS and r²SCAN"}, "the_electron's_capture_is": {"inverted": "HSE06, DD-r²SCAN, HISS and r²SCAN"}, "the_hole's_capture_is": {"not inverted": "HSE06, DD-r²SCAN, HISS and r²SCAN"}, "range_of_λ_among_the_hybrids_as_percent_of_its_mean": 17}, "atoms_in_HSE06": {"orbital_that_takes_the_carrier": "By Löwdin's projections at x = 0.5 and one k-point, which can make like atoms differ, it has 59% on O8 (mostly p), 10% on O11 (mostly p) and 6% on O9 (mostly p), and 23% on the half of the atoms that is furthest from the defect.", "bonds_and_near_distances_that_change_most_Å_from_+1_to_0": ["Zr2–O8 2.285 → 2.138", "Hf3–O8 2.130 → 2.014", "Hf3–O12 2.123 → 2.239", "Hf2–O8 2.264 → 2.149", "Hf4–O11 2.211 → 2.125", "Zr2–O10 2.192 → 2.277"], "columns": "atom | place at x = 0, in Å from the defect's middle | move to x = 1, in Å | moments at x = 0 and 1, in μB | Bader charges likewise", "nearest_atoms": ["Al1 | 0.54 -0.71 0.44 | 0.01 0.01 0.00 | 0.00 0.00 | 2.60 2.60", "F1 | -0.54 0.71 -0.44 | 0.00 0.01 0.01 | 0.00 0.00 | -0.88 -0.88", "O1 | 0.81 0.33 2.00 | 0.00 0.00 0.01 | 0.00 0.00 | -1.45 -1.45", "O2 | 1.58 -1.97 1.48 | 0.00 0.00 0.00 | 0.00 0.00 | -1.45 -1.45", "O3 | 1.96 0.30 -0.44 | 0.00 0.02 0.01 | 0.00 0.00 | -1.45 -1.45", "O4 | -0.95 -1.65 1.27 | -0.01 0.02 0.03 | 0.01 0.00 | -1.46 -1.46", "O5 | 1.15 -1.98 -0.97 | 0.04 0.04 0.00 | 0.03 0.00 | -1.45 -1.47", "Hf1 | -2.44 2.02 0.27 | 0.00 0.00 0.00 | 0.00 0.00 | 2.78 2.78", "Zr1 | -0.02 2.05 -2.41 | 0.00 0.00 0.00 | 0.00 0.00 | 2.74 2.74", "O6 | -1.32 3.20 -1.05 | 0.00 0.00 0.01 | 0.00 0.00 | -1.40 -1.40", "O7 | -3.22 0.34 -0.53 | -0.01 0.01 -0.01 | 0.00 0.00 | -1.37 -1.38", "Zr2 | -0.06 -2.94 -2.39 | -0.01 -0.05 0.10 | 0.00 0.00 | 2.74 2.75", "Hf2 | -2.41 -2.92 0.23 | 0.06 -0.08 -0.04 | 0.00 0.00 | 2.77 2.78", "O8 | -0.65 -4.13 -0.53 | 0.00 0.04 -0.02 | 0.74 0.00 | -0.88 -1.37", "O9 | 1.94 -4.69 -0.55 | 0.06 0.01 -0.01 | 0.04 0.00 | -1.36 -1.38", "O10 | 1.53 -2.01 -3.58 | 0.01 -0.01 0.01 | 0.00 0.00 | -1.39 -1.39", "Hf3 | 0.33 -5.86 0.24 | -0.06 0.14 -0.04 | 0.00 0.00 | 2.77 2.78", "O11 | -3.16 -4.66 -0.55 | -0.10 -0.02 0.00 | 0.09 0.00 | -1.34 -1.38", "Hf4 | -4.97 -5.70 0.20 | -0.01 0.00 -0.01 | 0.00 0.00 | 2.78 2.78", "O12 | 1.54 -7.09 1.47 | -0.01 0.02 -0.01 | 0.00 0.00 | -1.38 -1.39"]}, "curves_in_HSE06": {"columns": "x | Q in u½Å | the cell's energy in eV above its own minimum, of Al_Hf–F_O(+1) | of Al_Hf–F_O(0). Brackets mark a point that the curve leaves out, as one charge's electrons are changing their state there or before it, and a dash one that wasn't obtained.", "points": ["-1.76 | -5.54 | 2.602 | 6.686", "-1.29 | -4.08 | 1.402 | 4.721", "-0.85 | -2.69 | 0.604 | 3.144", "-0.43 | -1.34 | 0.148 | 1.901", "0.00 | 0.00 | 0.000 | 0.959", "0.25 | 0.79 | 0.049 | 0.548", "0.50 | 1.58 | 0.190 | 0.248", "0.75 | 2.37 | (0.399) | 0.063", "1.00 | 3.15 | (0.572) | 0.000", "1.37 | 4.34 | (0.725) | 0.148", "1.75 | 5.52 | – | 0.612", "2.12 | 6.69 | – | 1.414", "2.50 | 7.88 | – | 2.617"]}, "host_crystal": {"primitive_cell_Å": ["0.0000 5.0511 0.0000", "-0.0077 0.0000 5.0781", "5.2654 0.0000 -0.0080"], "supercell_matrix": [[-2, 1, -1], [1, -2, -1], [-1, -2, 1]], "nearest_image_Å": 12.5, "means_over_directions_in_r²SCAN": {"optical_permittivity": 4.88, "static_permittivity": 23.6, "mean_longitudinal_optical_phonon_meV": 83}, "masses_of_one_band_and_valley_in_HSE06": {"electron": {"density_of_states": 1.8, "harmonic_mean": 1.8}, "hole": {"density_of_states": 2.5, "harmonic_mean": 1.7}}}, "notes_on_the_results": {"notes_with_values_in_HSE06_unless_they_name_another_method": ["This Al_Hf–F_O(+1) lies 0.19 eV above the lowest that was found at that charge, and so is metastable. The level between the two charges' lowest states is at 0.68 eV from the valence band's edge.", "The search for starts, in HSE06 or r²SCAN, met a state well under its own lowest Al_Hf–F_O(+1), at this charge or another, in which the host had rearranged further or another defect had formed. That state wasn't taken as a start.", "In r²SCAN the level lies outside the gap, so one of the two charges would give up its carrier to a band.", "With no defect, this host traps two holes in HSE06 as an O–O bond, and this level is little deeper than that, if at all. "]}, "run_times": ["HSE06 relaxation and search for lower electronic states in our DFT code, 4 runs (144 atoms): 28 to 47 s each on one H100.", "HSE06 in our DFT code: both charges' relaxations, the points of both curves, and the searches for lower electronic states (144 atoms): 228 s on one H100.", "HSE06 relaxation of the perfect supercell, and band edges in the primitive cell, in our DFT code (144 atoms): 24 s on one H200.", "HSE06 electron–phonon couplings with the band edges in our DFT code (144 atoms): 109 s on one H100.", "DD-r²SCAN in our DFT code: both charges' relaxations, the points of both curves, and the searches for lower electronic states (144 atoms): 284 s on one H100.", "DD-r²SCAN relaxation of the perfect supercell, and band edges in the primitive cell, in our DFT code (144 atoms): 31 s on one H200.", "HISS in our DFT code: both charges' relaxations, the points of both curves, and the searches for lower electronic states (144 atoms): 316 s on one H100.", "HISS relaxation of the perfect supercell, and band edges in the primitive cell, in our DFT code (144 atoms): 34 s on one H200.", "r²SCAN in our DFT code: both charges' relaxations, the points of both curves, and the searches for lower electronic states (144 atoms): 1,325 s on 32 vCPUs (AMD EPYC 9755).", "r²SCAN relaxation of the perfect supercell, and band edges in the primitive cell, in our DFT code (144 atoms): 30 s on 32 vCPUs (AMD EPYC)."]}